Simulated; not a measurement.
{"formula": "Sr2ZnWO6", "space_group": "P2_1/c", "property": "point defect", "of": {"defect": "N on O's site", "site": ["O", "4e", 0.2666, 0.7173, 0.0273]}, "method": {"name": "DD-RSH-CAM supercell at one k-point, with the atoms held where r²SCAN left them after a search in PBEsol, and corrected for its size", "program": "VASP 6.6.1, with our DFT code for the band gap and the permittivities, and pydefect 0.10.1 for the correction", "known_error": "Four deep acceptors' levels were 0.4 to 1.2 eV deeper than measured."}, "notes": ["The remaining notes are on the crystal's structure and ground state.", "In a wide-gap oxide of Ti, V, Nb, Ta, Mo or W, the gap in r²SCAN is typically 0 to 15% below the measured edge of absorption, by our tests.", "With spin–orbit coupling a gap in r²SCAN is usually too narrow, so it needn't be nearer the real one than the gap without."], "caution": "Some of these results are doubtful; see the notes after them.", "values": {"host_band_gap_eV": 5.84, "stable_charges": null, "transition_levels": [{"charges": "+3/+2", "above_valence_band_eV": 1.96, "below_conduction_band_eV": 3.89}, {"charges": "+2/-1", "above_valence_band_eV": null, "below_conduction_band_eV": null}]}, "structure": {"cell": {"a": 5.627, "b": 5.607, "c": 9.713, "beta": 125.35}, "sites": [["Sr", "4e", 0.2524, 0.017, 0.7495], ["Zn", "2a", 0, 0, 0], ["W", "2d", 0.5, 0, 0.5], ["O", "4e", 0.2077, 0.0063, 0.2609], ["O", "4e", 0.2666, 0.7173, 0.0273], ["O", "4e", 0.3125, 0.2373, 0.0279]], "relaxed_in": "r²SCAN", "starting_structure": "a measured one from the Crystallography Open Database"}, "ground_state": {"method": "r²SCAN", "program": "our DFT code", "energy_above_hull_meV_per_atom": 0, "magnetic_order": "none"}, "notes_on_the_results": {"notes": ["The perfect crystal gains by a distortion that a defect or a carrier set off in another calculation, so it is probably unstable at 0 K, and these numbers are for the undistorted form.", "Charges from +3 to −1 were calculated, in a supercell of 80 atoms whose images lie 11.2 Å apart. There, at one mean-value k-point, away from Γ, VASP relaxed 18 defect structures with PBEsol, and then, with r²SCAN, the best at each charge that the defect held. A relaxation stops, often at its first step in the second functional, once it is predicted to gain under 4 meV more in the first or 8 meV in the second, and that gain is counted. One that runs out of steps may have up to 50 meV left. The size correction (after Kumagai and Oba) uses a static permittivity of 25 to 32 by axis. Of three sites it is on the one that is lowest at a charge of −1, by 0.01 and 0.02 eV in PBEsol. Its other charges were started only there, and on another site its levels may differ.", "VASP then ran DD-RSH-CAM on five of the defect's structures and on the perfect cell, with the atoms held. Those are the states that were stable in r²SCAN or might become so, and the hybrid hasn't tested any other charge. The valence-band top is the perfect cell's highest level, moved by r²SCAN's step from its k-point to the true top, and the gap of 5.8 eV is DD-RSH-CAM's by our DFT code. These values leave out spin–orbit coupling, which narrows the ground state's gap by 0.10 eV. DD-RSH-CAM's share of exact exchange falls from 100% at short range to 23% at long range, which is the inverse of the crystal's electronic permittivity, and is half way between at 0.3 Å. Where a band edge is made of d levels whose shell isn't full, DD-RSH-CAM's gap can be far too wide: by 1 to 3 eV in the monoxides from MnO to NiO (Liu et al., 2020, J. Phys.: Condens. Matter 32, 015502). In our tests it is 0.7 eV too wide in TiO₂, whose shell is empty, and in LiCoO₂, whose cobalt has no moment, it is 6.5 eV where HSE06 gives 4.2.", "The study in r²SCAN has these doubts. The closed shell at a charge of +1 came out unstable beside a stable open one, from whose structure it wasn't started. So a lower form or spin of it may have been missed, and its energy and levels aren't settled. The hybrid ran only on its structures, so a level beside a charge of +1 isn't settled here either.", "As the Fermi level rises through the gap, the defect's charge seems to go from +3 to +2, then −1. (+3/+2) lies 1.96 eV above the valence-band top and 3.89 eV below the conduction-band bottom. (+2/−1) isn't settled, and came out 2.64 eV above the valence-band top and 3.20 eV below the conduction-band bottom. It takes more than one electron at once (negative U), and there the charge +1 lies 0.39 eV higher and 0 lies 0.27 eV higher.", "Counting from the valence-band top, the study from r²SCAN's energies, in HSE06's gap of 4.6 eV, has (+3/+2) at 1.07 eV; (+2/−1) at 1.68 eV. That puts (+3/+2) 3.51 eV and (+2/−1) 2.90 eV below HSE06's conduction-band bottom. Not all of that study's levels are settled.", "At a charge of −1, it has 1 W at 1.80 Å, 1 Zn at 2.01 Å and 1 Sr at 2.63 Å, where O had 1 W at 1.92 Å, 1 Zn at 2.09 Å and 1 Sr at 2.57 Å. At a charge of +2, with one unpaired electron and 57% of the atoms' spin on one N, it has 1 O at 1.36 Å, 1 W at 2.01 Å and 1 Sr at 2.46 Å, where O had 1 W at 1.92 Å, 1 Zn at 2.09 Å and 1 Sr at 2.57 Å (of which 1 Zn is now 3.35 Å away), and lies 1.4 Å off the site. At a charge of +3, it has 2 O at 1.39 to 1.54 Å, 1 W at 1.98 Å and 1 Sr at 2.72 Å, where O had 1 W at 1.92 Å, 1 Zn at 2.09 Å and 1 Sr at 2.57 Å (of which 1 Zn is now 3.44 Å away), and lies 1.5 Å off the site.", "At a charge of +3, DD-RSH-CAM leaves a force of 1.2 eV/Å, net of any in the perfect cell, on an atom, so that state might gain up to some tenths of an eV by relaxing.", "No charge more positive than +3 was calculated, though it may reach one, so a level may be missing. Only the nearest neighbours are listed, so longer bonds may be left out."]}, "run_times": {"this_property": ["Our DFT code, r²SCAN DFPT permittivity and Born charges with their ground state (20 atoms, 36 k-points, further k-points of its own for the field's response): 20 s on 16 vCPUs (AMD EPYC).", "Our DFT code, RPA@r²SCAN dielectric matrix at one q-point with its ground state (20 atoms, 2 k-points, 1,043 empty bands, 150 eV screening cutoff): 26 s on 16 vCPUs (AMD EPYC).", "Our DFT code, DD-RSH-CAM single point (20 atoms, 24 k-points): 53 s on 16 vCPUs (AMD EPYC).", "Our DFT code, DD-RSH-CAM's screened stand-in single point with band energies (20 atoms, 24 k-points, bands at 6 k-points): 2.7 min on 16 vCPUs (AMD EPYC).", "Our DFT code, r²SCAN single point (20 atoms, 36 k-points): 8 s on 4 vCPUs (AMD EPYC 9R45).", "Our DFT code, HSE06 single point with band energies (20 atoms, 24 k-points, bands at 6 k-points): 1.9 min on 16 vCPUs (AMD EPYC).", "Our DFT code, r²SCAN single point with band energies (20 atoms, 80 k-points, bands at 4 k-points): 14 s on 4 vCPUs (AMD EPYC).", "Our DFT code, r²SCAN DFPT Γ-point phonons, permittivity and Born charges with their ground state (20 atoms, 36 k-points, further k-points of its own for the field's response): 29 s on 16 vCPUs (AMD EPYC).", "pydefect, finite-size charge corrections, 23 runs: 2 to 3 s each on 4 vCPUs, summing to 48 s.", "Its runs, timed or not, include those on the perfect crystal, and the semilocal search for the defect's structures."]}}